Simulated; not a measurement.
{"formula": "Sr3Au4Al4", "space_group": "Immm", "property": "optical response and colour of a metal", "method": {"name": "r²SCAN", "program": "dft", "known_error": "In our tests on 21 metals, its reflectance near 633 nm missed the measured one by 4 percentage points in the median, but by 19 to 28 in copper, TiN and AuAl₂, and in an earlier test by 38 in VN."}, "notes": ["The spectrum is that of independent particles, without local fields or spin–orbit coupling. The free electrons' damping isn't calculated, but taken as 0.1 eV. The transitions between bands are smeared by 0.1 eV, and their lifetimes, which would smooth peaks and dips, are left out.", "A reflectance is a flat surface's at normal incidence, and the colour is that of its mirror reflection in daylight. They and ε are means over polarisations. The film is free-standing and has that mean ε, and the sunlight is AM1.5G. The sphere is far smaller than the wavelength, and a value for a range is a mean over photon energy. The dip is the lowest clear local minimum from 390 to 750 nm, and its place is only rough.", "r²SCAN puts the filled d bands of Au too high, so any transitions from them begin too low, in a true metal by some tenths of an eV.", "The lowest plasmon is taken as the first energy at which ε₁ rises through zero with an ε₂ under 2, or under 5 if that zero is sharp. The strongest peak of energy loss can lie far higher. Over 8 eV ε₁ often grazes zero, so the plasmon can be many eV wide, and another zero could have counted. Its energy hasn't been tested against measurement."], "caution": "The crystal's structure or ground state is in some doubt; see the notes after the results.", "values": {"unscreened_plasma_energy_of_free_electrons_eV": 3.95, "least_unscreened_plasma_energy_over_polarisations_eV": 3.67, "polarisation_of_plasmon_and_onset": "along a", "lowest_plasmon_eV": 12.91, "interband_onset_eV": null, "reflectance_percent": {"450 nm": 45, "550 nm": 48, "633 nm": 55, "650 nm": 56}, "permittivity_at_633_nm": {"ε1": -4.2, "ε2": 13}, "dip_in_reflectance": {"wavelength_nm": 430, "reflectance_percent": 44}, "interband_ε2": {"0.5 eV": 51, "0.75 eV": 49, "1 eV": 29, "1.25 eV": 22, "1.5 eV": 20, "2 eV": 12, "3 eV": 12, "5 eV": 5.1}, "plasmonic_quality_−ε1/ε2_at_633_nm": 0.33, "colour_CIELAB": {"L*": 76, "a*": 4, "b*": 5, "C*": 6}, "sunlight_absorbed_by_an_opaque_piece_percent": 41, "daylight_through_a_10_nm_film_percent": 36, "width_of_hyperbolic_range_eV": 0.0, "absorption_of_a_small_sphere_in_water_um2_per_um3": {"400 to 700 nm": 21, "700 to 1350 nm": 6.6}, "mean_interband_ε2_from_800_to_2500_nm": 34}, "structure": {"cell": {"a": 4.389, "b": 7.473, "c": 14.926}, "sites": [["Sr", "2a", 0, 0, 0], ["Sr", "4j", 0.5, 0, 0.3793], ["Au", "4h", 0, 0.2108, 0.5], ["Au", "4i", 0, 0, 0.2189], ["Al", "8l", 0, 0.3093, 0.3211]], "relaxed_in": "r²SCAN", "starting_structure": "a guess, made by putting other elements into a known structure and scaling its cell"}, "ground_state": {"method": "r²SCAN", "program": "dft", "energy_above_hull_meV_per_atom": 14, "magnetic_order": "none"}, "notes_on_the_results": {"notes": ["The free electrons' plasma energy is 3.95 eV (4.2 along a, 4.0 along b and 3.7 along c). The plasmon is given for light polarised along a, where the crystal conducts best. That polarisation's ε₁ first rises through zero at 1.59 eV, but with an ε₂ of 13 that is too damped to count as a plasmon. The lowest zero that is sharp, or has little loss, is the plasmon at 12.91 eV.", "For light polarised along a, the ε₂ of the transitions between bands is already over 1 at 0.3 eV, the lowest energy that is looked at, so no onset is given. A clear window, in which it stays under 1 just above the plasmon, is looked for only where the plasmon lies under 5 eV.", "At 633 nm, by axis, ε is 1.9 + 13i along a, −4.8 + 12i along b and −9.5 + 12i along c. Depending on the polarisation, it reflects 45% along a, 55% along b and 65% along c, a contrast of 21 points by the unrounded values.", "The absorption of a small sphere of it in water has no strong, clear peak between 0.5 and 5 eV, but rises to 100 μm² per μm³ by 5 eV. The sphere's plasmon needs ε₁ near −3.5 and a small ε₂.", "From 1.59 eV to 3.46 eV, ε₁ is negative for one polarisation and positive for another, and that is the widest of several such stretches. But to count as hyperbolic it has to be larger in size than ε₂ in both, and no such range is 0.05 eV wide. Within that stretch it comes nearest at 2.40 eV, where ε is 3.6 + 11i along a, −1.1 + 12i along b and −3.6 + 9.3i along c.", "The remaining notes are on the crystal's structure and ground state.", "Another structure of this formula, one from Alexandria in space group I-43m, lies 11 meV per atom below the crystal."]}, "run_times": {"this_property": ["r²SCAN single point with independent-particle optics (11 atoms, 240 k-points, 60-point k-mesh for the optics, 145 bands, k·p interpolation between the k-points): 90 s on 4 vCPUs (Intel Xeon)."]}}